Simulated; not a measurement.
{"formula": "NaSi3As3", "space_group": "Pbam", "property": "electric field gradients and quadrupole couplings", "method": {"name": "r²SCAN", "program": "dft", "known_error": "In our tests on 74 crystals, 83 quadrupole couplings of various elements lay typically 10% from the measured ones, and within 25% four times in five, though small ones can be far off."}, "notes": ["The gradients are for atoms at rest. Vzz is the tensor's principal value of largest size. A coupling is the size of eQVzz/h, for the isotope's tabulated quadrupole moment Q (Stone, IAEA, INDC(NDS)-0833, 2021). A site's number counts its element's sites in the structure's order.", "The remaining notes are on the crystal's structure and ground state.", "The gap in r²SCAN is typically 20 to 30% too narrow, by our tests."], "values": {"sites": {"Na": {"Vzz_1e21_V_per_m2": 0.4, "asymmetry": 0.59, "isotope": "23Na", "quadrupole_coupling_size_MHz": 1.0, "highest_NQR_line_MHz": 0.529}, "Si1": {"Vzz_1e21_V_per_m2": -3.54, "asymmetry": 0.61}, "Si2": {"Vzz_1e21_V_per_m2": 2.59, "asymmetry": 0.46}, "Si3": {"Vzz_1e21_V_per_m2": -2.61, "asymmetry": 0.43}, "As1": {"Vzz_1e21_V_per_m2": -8.52, "asymmetry": 0.47, "Vzz_axis": "at 65° to its shortest bond (to Si)", "isotope": "75As", "quadrupole_coupling_size_MHz": 64.0, "highest_NQR_line_MHz": 33.2}, "As2": {"Vzz_1e21_V_per_m2": -16.6, "asymmetry": 0.58, "Vzz_axis": "at 89° to its shortest bond (to Si)", "isotope": "75As", "quadrupole_coupling_size_MHz": 125, "highest_NQR_line_MHz": 65.7}, "As3": {"Vzz_1e21_V_per_m2": -9.55, "asymmetry": 0.25, "Vzz_axis": "at 57° to its shortest bond (to Si)", "isotope": "75As", "quadrupole_coupling_size_MHz": 71.8, "highest_NQR_line_MHz": 36.3}}}, "structure": {"cell": {"a": 10.065, "b": 18.033, "c": 3.647}, "sites": [["Na", "4g", 0.1648, 0.2031, 0], ["Si", "4g", 0.1119, 0.985, 0], ["Si", "4g", 0.1741, 0.8601, 0], ["Si", "4h", 0.0947, 0.4633, 0.5], ["As", "4g", 0.0883, 0.3799, 0], ["As", "4h", 0.1062, 0.7879, 0.5], ["As", "4h", 0.217, 0.0462, 0.5]], "relaxed_in": "r²SCAN", "starting_structure": "a guess, made by putting other elements into another crystal's structure, and relaxing or resizing it with learned potentials"}, "ground_state": {"method": "r²SCAN", "program": "dft", "energy_above_hull_meV_per_atom": 0, "magnetic_order": "none"}, "notes_on_the_results": {"notes": ["By Löwdin's projections, As1's p orbital along the axis of Vzz holds 1.35 electrons, and the two across it 1.10 each on average; As2's p orbital along the axis of Vzz holds 1.62 electrons, and the two across it 1.14 each on average; As3's p orbital along the axis of Vzz holds 1.39 electrons, and the two across it 1.12 each on average. These counts move charge from anions to cations, so they compare only between sites with like neighbours, and to about 0.03 electron. In our tests such counts followed large changes of a gradient, but not always those of about 10%."]}, "run_times": {"this_property": ["r²SCAN single point with electric field gradients (28 atoms, 72 k-points): 30 s on 16 vCPUs (Intel Xeon).", "r²SCAN single point (28 atoms, 72 k-points): 15 s on 16 vCPUs (AMD EPYC).", "Together these used 12 vCPU-minutes."]}}